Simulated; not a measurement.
{"formula": "Pt2NiIn", "space_group": "I4/mmm", "property": "magnetic ground state among collinear orders", "method": {"name": "r²SCAN", "program": "dft", "known_error": "On metals of V to Ni other than oxides and halides in our tests, it told rightly whether a magnet has a net moment or is an antiferromagnet in 82 of 96, made strong magnets' net moments 14% too large on average, and gave moments to 13 of 22 that have no magnetic order. Its competing phases and elements may have used any of our builds. Put on one zero, their energies agreed within 0.13 meV per atom in nine of ten, but about one magnetic run in fifty ended in another state."}, "notes": ["The moments are spins alone, and a site's is that within a sphere whose radius is about 0.4 of its atom's shortest bond.", "The values with spin–orbit coupling rest on a further run, with no atom moved and the spins started along c. All the others leave it out.", "Moments that are too large can reverse the polarisation's sign, as they do in iron.", "In our tests r²SCAN made most magnetic metals' net moments too large, a few by over half. A weak moment can be several times too large, and even a large one may not be real."], "caution": "Some of these results are doubtful; see the notes after them.", "structure": {"cell": {"a": 4.018, "c": 7.56}, "sites": [["Pt", "4d", 0, 0.5, 0.25], ["Ni", "2a", 0, 0, 0], ["In", "2b", 0, 0, 0.5]], "relaxed_in": "r²SCAN", "starting_structure": "a calculated one from the Alexandria database"}, "values": {"magnetic_order": "ferromagnetic", "kind_of_order_is_decided_in_this_method": false, "net_moment_μB_per_formula_unit": 0.98, "magnetisation_T": 0.19, "site_moments_μB": {"Pt": 0.1, "Ni": 0.84}, "spin_polarisation_at_fermi_level_percent": -47, "with_spin_orbit": {"sizes_of_spin_moments_μB": {"Ni": 0.82}, "net_spin_moment_μB_per_formula_unit": 0.96}, "without_it_on_the_same_k_points": {"sizes_of_spin_moments_μB": {"Ni": 0.84}, "net_spin_moment_μB_per_formula_unit": 0.98}, "list_of_orders_from_another_structure_or_filling": [{"order": "spins opposed in 3/4 of the Ni–Ni pairs at 4.02 Å and half at 4.72 Å", "energy_meV_per_magnetic_atom": -28}, {"order": "spins opposed in half of the Ni–Ni pairs at 4.02 Å and 1/4 at 4.72 Å", "energy_meV_per_magnetic_atom": -26}, {"order": "spins opposed in half of the Ni–Ni pairs at 4.02 Å and half at 4.72 Å", "energy_meV_per_magnetic_atom": -25}, {"order": "spins opposed in all of the Ni–Ni pairs at 4.02 Å and half at 4.72 Å", "energy_meV_per_magnetic_atom": -23}, {"order": "parallel spins", "energy_meV_per_magnetic_atom": 0}]}, "ground_state": {"method": "r²SCAN", "program": "dft", "energy_above_hull_meV_per_atom": 45}, "notes_on_the_results": {"notes": ["By their coarse meshes of k-points, the list's energies can be several meV off.", "The polarisation is averaged over about 0.1 eV, and is negative since it favours the minority spin.", "The magnetic order is undecided, since the lowest states are too close to rank with confidence. One of them has opposed spins and no net moment, and the values are for another.", "This is the lowest state found from eight collinear starts. The list's distances and energies, per Ni, are from rougher runs with fewer k-points, on the structure to which parallel spins first relaxed. With the two compared states relaxed and with the full k-points, the best other state (spins opposed in half of the pairs at 4.02 Å and half at 4.72 Å) lies 1.0 meV per Ni higher. The list leaves out further states, from −6.0 up.", "Parallel spins gain 34 meV per Ni by a distortion that changes the crystal's symmetry, to which an opposed order led, and the comparison allows for that.", "A distortion to a lower symmetry strains the crystal by up to 0.2% and shifts atoms by up to 0.02 Å, which is averaged out in the structure that is given.", "The list is from before parallel spins gained 34 meV per Ni, so its differences hold much of that gain, and aren't couplings of the spins."]}}